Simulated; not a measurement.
{"formula": "RbAuPo", "space_group": "Pmma", "property": "electric field gradients and quadrupole couplings", "method": {"name": "r²SCAN+rVV10", "program": "dft", "known_error": "These runs use's own PAW data, which differ from the ground state's."}, "notes": ["The gradients are for atoms at rest. Vzz is the tensor's principal value of largest size. A coupling is the size of eQVzz/h, for the isotope's tabulated quadrupole moment Q (Stone, IAEA, INDC(NDS)-0833, 2021).", "Spin–orbit coupling is left out, which can move the gradients at and beside Au and Po. In our tests it moved some heavy elements' by next to nothing, and Bi's in Bi₂Se₃ by over half.", "We haven't compared a gradient at Po with measurement, so the known error doesn't cover it.", "The remaining notes are on the crystal's structure and ground state.", "Nearly all the compounds of Po from which the hull is built are copies of like elements' compounds, so a missing competing phase is likelier than usual.", "The ground state's two gaps alone don't show whether spin–orbit coupling has inverted the bands.", "Without spin–orbit coupling, the gap in r²SCAN+rVV10 of a compound of Pb, Bi or Po can be far wider than the real one, as it is in PbTe and Bi₂Te₃.", "With spin–orbit coupling a gap in r²SCAN+rVV10 is usually too narrow, unless the bands are inverted, so it needn't be nearer the real one than the gap without."], "caution": "Some of these results are doubtful; see the notes after them.", "structure": {"cell": {"a": 5.766, "b": 5.204, "c": 7.409}, "sites": [["Rb", "2e", 0.25, 0, 0.2744], ["Au", "2b", 0, 0.5, 0], ["Po", "2f", 0.25, 0.5, 0.688]], "relaxed_in": "r²SCAN+rVV10", "starting_structure": "a calculated one, made by putting other elements into a structure from the Materials Project or the Crystallography Open Database, with its cell estimated from like compounds, by learned potentials and a fit to DFT's volumes"}, "values": {"sites": {"Rb": {"Vzz_1e21_V_per_m2": 3.3, "asymmetry": 0.52, "isotope": "87Rb", "quadrupole_coupling_size_MHz": 10.6, "highest_NQR_line_MHz": 5.55}, "Au": {"Vzz_1e21_V_per_m2": -36.2, "asymmetry": 0.66, "Vzz_axis": "towards a neighbouring Po", "isotope": "197Au", "quadrupole_coupling_size_MHz": 479, "highest_NQR_line_MHz": 256}, "Po": {"Vzz_1e21_V_per_m2": -82.6, "asymmetry": 0.85}}}, "ground_state": {"method": "r²SCAN+rVV10", "program": "dft", "energy_above_hull_meV_per_atom": 0, "magnetic_order": "none"}, "notes_on_the_results": {"notes": ["By Löwdin's projections in the DFT code, Au's d orbitals hold 9.80 electrons, and dxy + dx²−y² − (dxz + dyz)/2 − dz² is +0.13, with z along the axis of Vzz. These counts move charge from anions to cations, so they compare only between sites with like neighbours, and to about 0.03 electron. A positive imbalance makes Vzz more positive, but uneven p orbitals, which aren't counted, often outweigh it.", "The gradient at Au is less sure than the known error says. Those of linear gold(I) were 11 to 38% too small, and those of square-planar gold(III) up to 1.9 mm/s off, most of all where the measured one is near zero.", "Where the asymmetry is near 1, Vzz's sign and axis say little."]}, "run_times": {"this_property": ["r²SCAN+rVV10 single point with electric field gradients (6 atoms, 180 k-points): 16 s on 4 vCPUs (Intel Xeon).", "r²SCAN+rVV10 single point (6 atoms, 180 k-points): 25 s on 4 vCPUs (Intel Xeon).", "Together these used 2.7 vCPU-minutes."]}}